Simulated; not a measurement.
{"formula": "Mg2Ni7", "space_group": "C2/m", "property": "plasma frequency and Fermi velocity", "method": {"name": "r²SCAN", "program": "The DFT code and BoltzTraP2 26.3.1", "known_error": "In our tests on 28 metals, its plasma frequencies missed the measured ones by 13% in the median and were mostly too high, most of all in the magnets Fe and FeSn, at 1.7 and 2.6 times the measured."}, "notes": ["BoltzTraP2 interpolated the bands from 1370 irreducible k-points. The sums over the Fermi surface are at 300 K, without spin–orbit coupling. The plasma frequency is Drude's, unscreened. All electrons are taken to have one mean free path λ, which isn't calculated. Correlations that make electrons heavier are left out.", "These are the figures of the magnetic order that is given, and can change much with that order.", "The remaining notes are on the crystal's structure and ground state.", "r²SCAN can give a metal moments that are too large, or that the real one lacks, and can choose the wrong order."], "structure": {"cell": {"a": 4.626, "b": 8.024, "c": 6.115, "beta": 105.33}, "sites": [["Mg", "4i", 0.4099, 0, 0.7341], ["Ni", "2a", 0, 0, 0], ["Ni", "4e", 0.25, 0.25, 0], ["Ni", "8j", 0.1134, 0.1682, 0.3435]], "relaxed_in": "r²SCAN", "starting_structure": "a calculated one, made by putting other elements into a structure from the Materials Project or the Crystallography Open Database and relaxing it with the learned potential PET-OMat"}, "values": {"plasma_frequency_eV": 4.52, "rms_fermi_velocity_1e5_m_per_s": 3.5, "resistivity_times_mean_free_path_1e-16_ohm_m2": 10.1, "lowest_plasma_frequency_eV": 4.14, "highest_plasma_frequency_eV": 4.74, "resistivity_times_mean_free_path_along_best_axis_1e-16_ohm_m2": 8.99, "resistivity_times_mean_free_path_along_worst_axis_1e-16_ohm_m2": 11.5, "spin_polarisation_of_current_percent": 31}, "ground_state": {"method": "r²SCAN", "program": "dft", "energy_above_hull_meV_per_atom": 53, "magnetic_order": "ferromagnetic"}, "notes_on_the_results": {"notes": ["The plasma frequency is 4.74 eV at 5° from the normal to the bc plane, 4.66 along b and 4.14 at 5° from c, with a root mean square of 4.52.", "The resistivity times λ is 8.99 × 10⁻¹⁶ Ω m² along a, 9.98 along b and 11.5 normal to the ab plane, with a harmonic mean of 10.1.", "The mean plasma frequency is 3.65 eV for the majority spin and 2.66 eV for the minority spin, which add in squares. In these sums the two spins have 0.17 and 0.60 states per eV and atom, with root-mean-square velocities of 6.00 and 2.34 × 10⁵ m/s. With one relaxation time, the current's spin polarisation is 31%, in favour of the majority spin."]}, "run_times": {"this_property": ["r²SCAN single point with band energies, 8 runs (9 atoms, 768 k-points, spin-polarised): from 26 s (bands at 196 k-points) to 42 s (bands at 456 k-points) on 16 vCPUs (AMD EPYC), summing to 4.7 min.", "BoltzTraP2, band interpolation and Boltzmann transport, 3 runs (9 atoms, 16 bands): from 18 s (196 irreducible k-points) to 37 s (1,370 irreducible k-points) on 4 vCPUs (AMD EPYC), summing to 81 s.", "Together these used 80 vCPU-minutes."]}}